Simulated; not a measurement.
{"formula": "SrCo2In5", "space_group": "Immm", "property": "magnetic ground state among collinear orders", "method": {"name": "r²SCAN", "program": "dft", "known_error": "On metals of V to Ni other than oxides and halides in our tests, it told rightly whether a magnet has a net moment or is an antiferromagnet in 82 of 96, made strong magnets' net moments 14% too large on average, and gave moments to 13 of 22 that have no magnetic order. Its competing phases and elements may have used any of our builds. Put on one zero, their energies agreed within 0.13 meV per atom in nine of ten, but about one magnetic run in fifty ended in another state."}, "notes": ["The moments are spins alone, and a site's is that within a sphere whose radius is about 0.4 of its atom's shortest bond.", "r²SCAN puts the magnetic metals Cr, Fe and Co too low in energy beside many of their compounds, so one that has been made can seem unstable, most of all where that element is among its competing phases.", "Plain r²SCAN's moments in the antiferromagnetic metals that we tested were about right where the measured ones are large, but 1 to 2 μB too high where those are about 2 μB or less. Plain r²SCAN also gives moments, small or large, to many metals that have no magnetic order."], "caution": "Some of these results are doubtful; see the notes after them.", "values": {"magnetic_order": "antiferromagnetic", "kind_of_order_is_decided_in_this_method": true, "net_moment_μB_per_formula_unit": 0.0, "site_moments_μB": {"Co": [1.54, -1.54]}, "list_of_orders": [{"order": "the ground state's order (spins opposed in none of the Co–Co pairs at 4.33 Å, half at 4.39 Å, all at 5.03 Å and none at 5.89 Å)", "energy_meV_per_magnetic_atom": -70}, {"order": "spins opposed in none of the Co–Co pairs at 4.33 Å, none at 4.39 Å, all at 5.03 Å and all at 5.89 Å", "energy_meV_per_magnetic_atom": -37}, {"order": "spins opposed in half of the Co–Co pairs at 4.33 Å, 3/4 at 4.39 Å, none at 5.03 Å and none at 5.89 Å", "energy_meV_per_magnetic_atom": -35}, {"order": "spins opposed in all of the Co–Co pairs at 4.33 Å, half at 4.39 Å, none at 5.03 Å and all at 5.89 Å", "energy_meV_per_magnetic_atom": -33}, {"order": "parallel spins (1.1 μB on Co)", "energy_meV_per_magnetic_atom": 0}]}, "structure": {"cell": {"a": 4.314, "b": 7.802, "c": 10.802}, "sites": [["Sr", "2a", 0, 0, 0], ["Co", "4j", 0.5, 0, 0.263], ["In", "2d", 0.5, 0, 0.5], ["In", "8l", 0, 0.1969, 0.3435]], "relaxed_in": "r²SCAN", "starting_structure": "a guess, made by putting other elements into a known structure and scaling its cell"}, "ground_state": {"method": "r²SCAN", "program": "dft", "energy_above_hull_meV_per_atom": 134}, "notes_on_the_results": {"notes": ["By their coarse meshes of k-points, the list's energies can be several meV off.", "Spins are parallel out to 4.31 Å, and opposed in half of the Co–Co pairs at 4.47 Å and in all at 5.12 Å. The spins form (011) layers 3.0 to 3.3 Å apart, two up and two down.", "This is the lowest state found from 13 collinear starts. The list's distances and energies, per Co, are from rougher runs with fewer k-points, on the structure relaxed from parallel spins. With the two compared states relaxed and with the full k-points, this state lies 95 meV per Co below parallel spins. The list leaves out further states, from −32 up.", "In its magnetic order, a distortion strains the crystal by up to 0.3% and shifts atoms by up to 0.01 Å, which is averaged out in the structure that is given."]}}